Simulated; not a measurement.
{"formula": "CeS", "space_group": "Fm-3m", "property": "the thermal expansion, the Grüneisen parameter, and the volume and bulk modulus when warm", "method": {"name": "quasi-harmonic phonons, starting from the crystal as relaxed in r²SCAN", "program": "dft", "settings": {"functional": "PBEsol", "axes": false}, "run_in": "PBEsol", "in_general": "Phonons at a few wavevectors are calculated with the crystal pulled and pushed, after relaxing it in the chosen functional. Grüneisen's relation gives the expansion, at the volume of 0 K. Further anharmonicity and magnetic disorder are left out. For 50 simple crystals at 300 K, PBEsol and r²SCAN were typically 5–10% off measurement, and one time in ten a quarter off (Adachi, 2009; Corruccini and Gniewek, 1961; others). The DFT code gives the forces and stresses. Our own scripts take the compliance and the phonons by finite differences, and sum over the modes. Learned potentials, on structures that they relaxed, usually guide the choice of wavevectors and swelling.", "caveats": ["The ground state's runs didn't search the filling of the open d or f shell, so a state of lower energy, perhaps with a gap, may have been missed."]}, "structure": {"cell": {"a": 5.808}, "sites": [["Ce", "4a", 0, 0, 0], ["S", "4b", 0.5, 0.5, 0.5]], "relaxed_in": "r²SCAN", "starting_structure": "a measured one from the Crystallography Open Database"}, "values": {"mean_linear_thermal_expansion_at_300_K_by_PBEsol_in_10⁻⁶/K": null, "mean_linear_thermal_expansion_from_300_to_1000_K_by_PBEsol_in_10⁻⁶/K": null, "mean_Grüneisen_parameter_at_300_K_by_PBEsol": null, "thermal_pressure_coefficient_at_300_K_by_PBEsol_in_MPa/K": null, "Reuss_bulk_modulus_at_300_K_by_PBEsol_in_GPa": null, "heat_capacity_at_constant_pressure_at_300_K_by_PBEsol_in_J/(K·mol_of_atoms)": null, "volume_at_300_K_with_vibrations_by_PBEsol_in_Å³_per_atom": null, "mean_linear_thermal_expansion_at_300_K_in_the_full_quasi-harmonic_approximation_by_PBEsol_in_10⁻⁶/K": null, "share_of_the_positive_part_of_the_expansion_at_300_K_that_modes_with_a_negative_Grüneisen_parameter_cancel_by_PBEsol_in_%": null}, "notes_on_the_results": {"notes": ["Thermal expansion, quasi-harmonic to first order, in the DFT code with PBEsol, after relaxing the crystal again in that method, to 21.97 Å³ per atom (10% less than in r²SCAN). There it has lost its moments, so it is in another electronic state. The expansion isn't settled, since that state's volume is 10% smaller than the ground state's, so its expansion would be another crystal's.", "Structure in PBEsol: {\"group\": \"Fm-3m\", \"cell\": {\"a\": 5.601}, \"sites\": [[\"Ce\", \"4a\", 0, 0, 0], [\"S\", \"4b\", 0.5, 0.5, 0.5]]} Neighbours: Ce has 6 S at 2.80 Å and 12 Ce at 3.96 Å [CeS₆ octahedron]. S has 6 Ce at 2.80 Å."]}, "run_times": {"this_calculation": ["PBEsol single point, 4 runs (8 atoms): from 8 s (75 k-points, spin-polarised) to 1.7 min (600 k-points, spin-polarised) on 4 vCPUs, summing to 2.5 min.", "PBEsol relaxation, 2 runs (8 atoms, 200 k-points, spin-polarised, 6 steps): 77 s to 1.9 min each on 4 vCPUs.", "Together these used 23 vCPU-minutes."]}}